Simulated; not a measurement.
{"formula": "Sr(BH4)2", "space_group": "Pbcn", "property": "Seebeck coefficient against doping and temperature", "of": {"carriers": "electrons"}, "method": {"name": "Boltzmann equation at a constant relaxation time, on r²SCAN's bands with spin–orbit coupling", "program": "The DFT code and BoltzTraP2 26.3.1", "known_error": "In our only tests with gaps over 1 eV in r²SCAN, on three oxides and TiCoSb, whose gaps reach 2.2 eV, it fell short of all 14 measured coefficients, typically by a third. Our checks add no k-points between the lines that a note describes, so a value can occasionally be off by several times what they show, above all where many bands cross near an edge, as in a supercell."}, "notes": ["Each mass is that of one parabolic band with as many electrons and the same conductivity or Seebeck coefficient.", "The values without an axis are for grains of all orientations side by side.", "While one sign of carrier conducts, the coefficient depends on how the relaxation time changes with energy, and not on its length. The second set of values has scattering in proportion to the density of states, which in doped crystals missed measurements by more, nearly always falling short, and sometimes had the wrong sign.", "The highest power factor is sought among the dopings of 10¹⁷ to 10²¹ per cm³ that give the coefficient the carriers' own sign, and leave the Fermi level within 0.5 eV of the gap.", "Doping only moves the Fermi level in the static crystal's bands, which is crude at 10²¹ per cm³. Phonon drag and polarons are left out, and whether the crystal can be so doped or so heated isn't calculated.", "The remaining notes are on the crystal's structure and ground state.", "The gap in r²SCAN is typically 20 to 30% too narrow, by our tests."], "values": {"net_doping_per_cm3": [1e+18, 1e+19, 1e+20, 1e+21], "seebeck_coefficient_microvolt_per_K": {"300 K": [-569, -372, -189, -68], "600 K": [-676, -478, -285, -117], "900 K": [-730, -532, -336, -152]}, "seebeck_coefficient_with_scattering_by_density_of_states_microvolt_per_K": {"300 K": [-507, -311, -128, -31], "600 K": [-602, -404, -211, -61], "900 K": [-660, -462, -267, -92]}, "seebeck_coefficient_by_axis_microvolt_per_K": {"a": {"300 K": [-567, -370, -187, -60], "600 K": [-670, -472, -278, -110], "900 K": [-723, -525, -329, -145]}, "b": {"300 K": [-580, -383, -201, -79], "600 K": [-688, -490, -296, -119], "900 K": [-734, -535, -338, -146]}, "c": {"300 K": [-562, -365, -181, -64], "600 K": [-669, -472, -279, -122], "900 K": [-734, -535, -340, -163]}}, "conductivity_over_relaxation_time_1e18_per_ohm_m_s": {"300 K": [0.024, 0.24, 2.4, 19], "600 K": [0.021, 0.21, 2.0, 17], "900 K": [0.017, 0.17, 1.7, 14]}, "conductivity_over_relaxation_time_by_axis_1e18_per_ohm_m_s": {"a": {"300 K": [0.023, 0.23, 2.2, 17], "600 K": [0.019, 0.19, 1.9, 15], "900 K": [0.015, 0.15, 1.5, 12]}, "b": {"300 K": [0.022, 0.22, 2.2, 21], "600 K": [0.021, 0.21, 2.0, 19], "900 K": [0.018, 0.18, 1.7, 15]}, "c": {"300 K": [0.028, 0.28, 2.6, 18], "600 K": [0.022, 0.22, 2.1, 17], "900 K": [0.018, 0.18, 1.8, 15]}}, "fermi_level_above_the_conduction_band_bottom_eV": {"300 K": [-0.1, -0.04, 0.03, 0.16], "600 K": [-0.27, -0.15, -0.03, 0.14], "900 K": [-0.47, -0.29, -0.11, 0.1]}, "conductivity_mass_in_electron_masses": {"300 K": [1.2, 1.2, 1.2, 1.5], "600 K": [1.4, 1.4, 1.4, 1.7], "900 K": [1.7, 1.7, 1.7, 2.0]}, "seebeck_mass_in_electron_masses": {"300 K": [1.8, 1.8, 1.9, 2.3], "600 K": [2.1, 2.1, 2.1, 2.2], "900 K": [2.1, 2.1, 2.1, 2.1]}, "highest_power_factor_over_relaxation_time_1e10_W_per_m_K2_s": {"300 K": 10, "600 K": 25, "900 K": 33}, "doping_at_that_power_factor_per_cm3": {"300 K": 5e+20, "600 K": 6e+20, "900 K": 8e+20}, "seebeck_coefficient_at_that_power_factor_microvolt_per_K": {"300 K": -100, "600 K": -153, "900 K": -172}, "gap_of_these_bands_eV": 6.31}, "structure": {"cell": {"a": 6.759, "b": 8.523, "c": 7.744}, "sites": [["Sr", "4c", 0, 0.1335, 0.25], ["B", "8d", 0.2105, 0.1529, 0.5765], ["H", "8d", 0.0358, 0.1166, 0.5823], ["H", "8d", 0.2068, 0.3934, 0.2072], ["H", "8d", 0.2079, 0.4044, 0.9513], ["H", "8d", 0.2095, 0.2956, 0.5654]], "relaxed_in": "r²SCAN", "starting_structure": "a calculated one from the Materials Cloud three-dimensional crystals database, as copied in the data set Massive Atomic Diversity"}, "ground_state": {"method": "r²SCAN", "program": "dft", "energy_above_hull_meV_per_atom": 0, "magnetic_order": "none"}, "notes_on_the_results": {"notes": ["The bands have a gap of 6.31 eV, against a gap of 6.31 eV without spin–orbit coupling.", "Within 0.3 eV of their bottom, the conduction bands have minima at a point near k = (0, 0, 0.38) (2 valleys), at a point near k = (0.38, 0, 0.02) (2 valleys, 0.12 eV higher), at a point near k = (0.38, 0.5, 0.27) (4 valleys, 0.28 eV higher) and at a point near k = (0.22, 0, 0) (2 valleys, 0.28 eV higher). Here k is in the reciprocal axes of the conventional cell. Valleys with a barrier of under 15 meV between them count as one. Where two bands cross, the interpolation can make the crossing look like a valley.", "The sums count the calculated bands' states within 1.2 eV of the band edges, with BoltzTraP2's limit on the Fermi function's argument (fd._FD_XMAX) set to 60. For the second set, our script finds the mean squared velocity at each energy in bins of 0.005 meV, on up to eight randomly shifted k-meshes.", "BoltzTraP2 interpolated the bands from 427 k-points that symmetry leaves distinct, and misses further points near the edges by about 2 meV. The crystal's lattice planes lie up to 8.5 Å apart, so each k-point near a band edge was put on a line of 12 across the zone, at right angles to those planes. As a check, the sums were repeated with lines of half as many, and with a Fourier series that is smoother from one line to the next, each time with other random shifts. That changes the given tables of Seebeck coefficients and conductivities by 4% or less, with a coefficient's size taken as at least 86 μV/K and at most 500."]}, "run_times": {"this_property": ["r²SCAN+SOC single point with band energies, 4 runs (44 atoms, 24 k-points): from 24 s (bands at 26 k-points) to 59 s (bands at 118 k-points) on 16 vCPUs (Intel Xeon), summing to 2.8 min.", "r²SCAN+SOC single point with band energies, 2 runs (44 atoms, 24 k-points, bands at 130 k-points): 79 to 89 s each on 16 vCPUs (Intel Xeon).", "BoltzTraP2, band interpolation and Boltzmann transport, 3 runs (44 atoms, 25 bands): from 29 s to 54 s (both of those: 427 irreducible k-points) on 4 vCPUs, summing to 2.2 min.", "BoltzTraP2, band interpolation and search for valleys (44 atoms, 25 bands, 173 irreducible k-points): 6 s on 4 vCPUs (Intel Xeon).", "Together these used 98 vCPU-minutes."]}}